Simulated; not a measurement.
{"material": "amorphous SiO₂/largely crystalline HfO₂ with an oxide layer of 50% Cs and 50% Te", "family": "dipole layers between amorphous silica and largely crystalline hafnia", "design": {"dopant": "Te", "codopant": "Cs", "share": 50}, "added_cations_1e14_per_cm2": {"Cs": 3.63, "Te": 3.63}, "method": "Learned potentials made this structure. NEP89 quenched the two films, and PET-MAD relaxed them, and then, with every mass set to 25 u, melted the middle of the stack at 5000 K, held it at 3200 K for 4.5 ps, cooled it to 1400 K in 9 ps and then to 100 K, and relaxed it. r²SCAN at 500 eV (PAW, Γ point, dipole correction) then relaxed it for up to 12 steps, towards 0.12 eV/Å. Atoms tagged 0 stayed where the potentials put them, and those tagged 2 moved as one body. The undoped stacks' and crystalline oxides' values were calculated beforehand in the DFT code, with the same PAW files. A threshold shift is the vacuum step of a blank, which is the same stack with a layer of HfO₂, less this stack's.", "check_against_measurements": "This method missed its check: for six elements, differences between mean shifts were 0.32 V off, where 0.25 was allowed and predicting no change gives 0.44. That supports a large change's direction, and not its size. The other quantities are unchecked. No measured shift was compared for Cs. No measured shift was compared for Te.", "limits": "There is no silicon channel, gate metal or fixed charge, and the layer was put at the interface by hand. The potentials have no explicit long-range electrostatics. PET-MAD's energies favour large dipoles more than r²SCAN's do, so it probably exaggerates differences between layers. The slab's free faces can set its gap. The melt's height is fixed by an assumed volume for each oxide, which the added thickness mostly repeats.", "note": "This is one small glass. Its step scatters from glass to glass by 0.6 to 1.2 V, depending on the layer, so only the mean of many is a prediction. A state's shares are as the DFT code divides it among the atoms, and another division would give other shares.", "zero_of_the_shifts": "The blank only adds HfO₂ to HfO₂, which should shift nothing, yet its vacuum step lies 0.26 ± 0.05 V from that of the stack with no layer, for an unknown cause. So the zero of these shifts is unsure by about that much, and those from the blank were mostly more negative than the measured ones.", "threshold_shift_of_all_cells_V": {"mean": -1.445, "standard_error": 0.093, "cells": 127, "mean_from_the_stack_with_no_layer": -1.183}, "r2SCAN": {"vacuum_step_hafnia_less_silica_eV": -0.57, "slab_gap_eV": 3.113, "highest_filled_state_shares": {"Si": 0.0, "O": 0.93, "Hf": 0.06, "Te": 0.0, "Cs": 0.01}, "lowest_empty_state_shares": {"Si": 0.01, "O": 0.42, "Hf": 0.01, "Te": 0.53, "Cs": 0.03}, "threshold_shift_V": -1.522, "largest_force_left_eV_per_angstrom": 1.568, "dopants": {"Cs": {"effective_coordination_number": 7.03, "oxygen_bond_angstrom": 3.129, "share_of_its_oxygens_on_Si": 0.17, "share_of_its_oxygens_on_Hf": 0.74}, "Te": {"effective_coordination_number": 3.18, "oxygen_bond_angstrom": 1.902, "share_of_its_oxygens_on_Si": 0.33, "share_of_its_oxygens_on_Hf": 0.5}}, "Si_O_Si_bridges": 45, "oxygens_on_one_Si": 6, "O_O_bonds": 0}, "structure_from_the_learned_potentials": {"cell_angstrom": [10.5, 10.5, 30.0], "elements": "Si O Si Si Si O O O O Si O O Si O O O O O Si O O Si O O Si Si O Si O Si O O O O Si O O Si O Si O O O Si Si O Si Si Si O Si O O O Si O O O O O O O O Si O O O O O Si O O O Hf Hf Hf Hf Hf Hf O Hf O Hf O O O O O Hf Hf O O O O Hf O O O Hf O O O O O Hf O O O O Hf Hf Hf Hf O O O O O O O O Hf O Hf O O O Hf O O O O Hf O O O O Hf O Hf O O Hf O O Te Cs Cs Cs Te Cs O O O O O O O O Te Te O", "tags": "111101100011101111100011001001100010010001111001001111000110010000110111121221211111212122211222211112121211212212112211112112211122112222221222111111111111111111", "positions_angstrom": [[9.832, 7.816, 11.72], [7.661, 9.706, 14.41], [4.528, 5.879, 11.56], [2.288, 7.288, 9.348], [8.864, 7.868, 6.241], [9.126, 2.537, 11.407], [1.508, 5.979, 9.936], [5.533, 2.681, 6.578], [7.373, 4.471, 5.938], [2.384, 2.802, 8.794], [9.716, 0.791, 14.084], [9.443, 4.515, 10.055], [8.041, 0.777, 13.925], [10.433, 10.126, 8.469], [4.788, 10.056, 10.39], [8.688, 0.91, 9.701], [9.19, 7.684, 10.245], [3.56, 1.879, 9.607], [7.9, 7.503, 9.273], [9.747, 3.645, 5.289], [7.304, 3.575, 8.382], [9.928, 2.061, 5.669], [5.527, 5.41, 12.7], [0.176, 9.195, 11.769], [4.35, 5.27, 8.698], [6.373, 3.944, 7.089], [2.328, 8.411, 10.514], [0.784, 9.171, 7.457], [3.167, 4.187, 8.579], [1.441, 5.606, 11.504], [0.818, 4.113, 11.801], [6.188, 0.344, 5.559], [8.029, 0.079, 7.405], [1.421, 7.861, 8.142], [10.352, 3.364, 10.703], [2.064, 2.247, 7.33], [4.922, 0.519, 7.912], [7.312, 8.43, 13.472], [10.311, 8.581, 6.32], [8.949, 4.845, 6.071], [3.718, 6.763, 8.778], [2.255, 8.709, 13.299], [8.684, 7.8, 12.858], [8.411, 4.695, 8.859], [4.929, 0.947, 9.521], [1.906, 10.106, 6.774], [2.13, 1.106, 6.197], [7.843, 1.52, 10.918], [5.07, 1.144, 6.412], [5.334, 5.141, 7.43], [5.58, 8.731, 10.904], [4.649, 7.453, 11.209], [6.302, 1.654, 10.223], [7.494, 5.942, 9.302], [7.746, 10.481, 5.799], [3.649, 1.097, 5.614], [9.071, 6.394, 5.566], [4.912, 5.038, 10.214], [6.681, 7.265, 14.434], [9.815, 1.931, 7.298], [0.899, 1.515, 5.198], [6.355, 8.919, 12.299], [9.45, 4.824, 7.628], [9.256, 0.728, 8.237], [8.181, 7.773, 7.726], [7.981, 8.925, 5.359], [2.963, 5.63, 12.062], [7.653, 0.759, 12.314], [8.751, 1.072, 5.082], [1.838, 9.199, 11.854], [6.677, 8.411, 9.756], [0.974, 2.766, 9.658], [4.934, 5.199, 15.303], [7.021, 9.236, 24.489], [5.044, 7.921, 19.478], [8.771, 6.652, 23.39], [5.268, 1.4, 23.387], [3.504, 5.265, 20.859], [5.268, 6.649, 23.391], [5.121, 4.107, 20.883], [6.968, 5.355, 20.749], [7.474, 3.726, 19.877], [5.792, 2.562, 19.682], [3.477, 9.352, 19.143], [1.767, 0.031, 24.858], [6.694, 8.85, 19.088], [0.024, 5.243, 22.911], [1.752, 6.611, 21.262], [0.02, 9.238, 24.49], [1.768, 6.65, 23.394], [0.016, 10.492, 22.906], [1.816, 0.982, 21.172], [2.234, 0.303, 11.703], [3.517, 10.488, 22.903], [0.02, 3.986, 24.492], [7.02, 2.513, 23.1], [1.767, 2.837, 24.915], [5.172, 6.622, 21.205], [10.453, 7.33, 20.557], [2.499, 0.967, 17.49], [8.727, 1.092, 21.249], [8.77, 8.087, 24.917], [6.398, 6.216, 18.979], [5.268, 0.028, 24.86], [7.126, 10.15, 20.649], [0.02, 7.769, 23.1], [2.178, 4.093, 19.906], [4.539, 0.316, 13.633], [8.767, 0.029, 24.864], [3.752, 0.148, 20.778], [8.77, 1.401, 23.389], [3.52, 9.236, 24.488], [10.379, 0.114, 20.762], [1.769, 8.09, 24.918], [9.036, 9.055, 20.697], [2.409, 8.653, 16.434], [7.021, 10.486, 22.904], [3.518, 7.762, 23.102], [2.404, 5.922, 16.384], [0.842, 8.993, 19.709], [1.246, 3.606, 17.585], [5.629, 5.305, 17.372], [0.019, 2.52, 23.097], [1.687, 9.798, 17.968], [8.718, 6.398, 21.191], [7.02, 7.763, 23.1], [8.766, 5.278, 24.861], [1.773, 5.378, 18.272], [0.364, 0.971, 18.983], [5.317, 3.477, 17.925], [5.269, 2.836, 24.914], [3.515, 5.236, 22.908], [1.929, 2.24, 18.917], [5.221, 9.235, 21.042], [7.017, 5.237, 22.906], [3.518, 2.513, 23.1], [5.267, 5.278, 24.864], [3.518, 3.985, 24.491], [8.771, 2.837, 24.917], [1.766, 1.402, 23.386], [3.813, 1.76, 19.535], [5.27, 8.088, 24.914], [7.019, 3.984, 24.489], [1.769, 5.28, 24.87], [7.43, 1.904, 14.807], [3.122, 1.281, 13.111], [8.736, 2.496, 17.465], [5.322, 0.4, 16.556], [8.482, 7.925, 17.184], [3.502, 7.301, 15.677], [0.417, 3.722, 14.747], [0.183, 6.395, 18.817], [4.828, 7.347, 17.061], [6.888, 0.97, 19.18], [7.301, 5.282, 16.307], [5.435, 1.226, 21.322], [0.156, 10.074, 16.509], [3.57, 6.156, 19.012], [0.349, 6.611, 12.164], [0.478, 9.914, 14.649], [6.591, 5.289, 14.387], [1.802, 0.842, 14.537]]}, "structure_after_r2SCAN": {"cell_angstrom": [10.5, 10.5, 30.0], "elements": "Si O Si Si Si O O O O Si O O Si O O O O O Si O O Si O O Si Si O Si O Si O O O O Si O O Si O Si O O O Si Si O Si Si Si O Si O O O Si O O O O O O O O Si O O O O O Si O O O Hf Hf Hf Hf Hf Hf O Hf O Hf O O O O O Hf Hf O O O O Hf O O O Hf O O O O O Hf O O O O Hf Hf Hf Hf O O O O O O O O Hf O Hf O O O Hf O O O O Hf O O O O Hf O Hf O O Hf O O Te Cs Cs Cs Te Cs O O O O O O O O Te Te O", "tags": "111101100011101111100011001001100010010001111001001111000110010000110111121221211111212122211222211112121211212212112211112112211122112222221222111111111111111111", "positions_angstrom": [[9.766, 7.874, 11.722], [7.656, 9.925, 14.328], [4.515, 5.925, 11.599], [2.275, 7.257, 9.343], [8.864, 7.868, 6.241], [9.104, 2.564, 11.284], [1.488, 5.944, 9.898], [5.533, 2.681, 6.578], [7.373, 4.471, 5.938], [2.384, 2.802, 8.794], [9.61, 1.144, 14.024], [9.466, 4.581, 10.043], [7.928, 1.033, 13.913], [10.433, 10.126, 8.469], [4.777, 10.095, 10.389], [8.628, 0.861, 9.684], [9.027, 7.719, 10.296], [3.548, 1.885, 9.588], [7.82, 7.502, 9.254], [9.747, 3.645, 5.289], [7.304, 3.575, 8.382], [9.928, 2.061, 5.669], [5.445, 5.404, 12.768], [0.124, 9.242, 11.647], [4.35, 5.27, 8.698], [6.373, 3.944, 7.089], [2.318, 8.328, 10.551], [0.784, 9.171, 7.457], [3.167, 4.187, 8.579], [1.394, 5.636, 11.486], [0.807, 4.141, 11.807], [6.188, 0.344, 5.559], [8.029, 0.079, 7.405], [1.421, 7.861, 8.142], [10.358, 3.411, 10.696], [2.064, 2.247, 7.33], [4.922, 0.519, 7.912], [7.322, 8.647, 13.388], [10.311, 8.581, 6.32], [8.949, 4.845, 6.071], [3.718, 6.763, 8.778], [2.043, 8.663, 13.341], [8.705, 7.929, 12.933], [8.41, 4.707, 8.864], [4.917, 0.972, 9.504], [1.906, 10.106, 6.774], [2.13, 1.106, 6.197], [7.803, 1.588, 10.86], [5.07, 1.144, 6.412], [5.334, 5.141, 7.43], [5.591, 8.769, 10.857], [4.712, 7.516, 11.323], [6.267, 1.714, 10.157], [7.456, 5.932, 9.274], [7.746, 10.481, 5.799], [3.649, 1.097, 5.614], [9.071, 6.394, 5.566], [4.898, 5.092, 10.233], [6.508, 7.555, 14.238], [9.815, 1.931, 7.298], [0.899, 1.515, 5.198], [6.54, 9.101, 12.088], [9.45, 4.824, 7.628], [9.256, 0.728, 8.237], [8.181, 7.773, 7.726], [7.981, 8.925, 5.359], [2.922, 5.701, 12.044], [7.51, 1.017, 12.314], [8.751, 1.072, 5.082], [1.754, 9.129, 11.865], [6.53, 8.358, 9.617], [0.978, 2.79, 9.653], [4.796, 5.704, 15.362], [6.97, 10.062, 24.455], [4.988, 8.746, 19.471], [8.72, 7.478, 23.356], [5.217, 2.226, 23.354], [3.492, 6.054, 20.847], [5.217, 7.476, 23.358], [5.105, 4.897, 20.894], [6.931, 6.148, 20.724], [7.446, 4.555, 19.795], [5.772, 3.378, 19.667], [3.385, 10.154, 19.114], [1.716, 0.857, 24.825], [6.613, 9.681, 19.028], [-0.028, 6.07, 22.877], [1.729, 7.424, 21.209], [-0.031, 10.065, 24.456], [1.717, 7.476, 23.361], [-0.035, 11.319, 22.872], [1.764, 1.83, 21.118], [2.308, 0.185, 11.691], [3.466, 11.314, 22.87], [-0.031, 4.813, 24.458], [6.969, 3.34, 23.066], [1.716, 3.663, 24.882], [5.126, 7.427, 21.172], [10.402, 8.14, 20.559], [2.41, 1.777, 17.412], [8.68, 1.904, 21.207], [8.72, 8.914, 24.883], [6.345, 7.032, 18.96], [5.217, 0.855, 24.827], [7.083, 10.973, 20.619], [-0.031, 8.595, 23.066], [2.161, 4.884, 19.908], [4.326, -0.093, 13.902], [8.716, 0.856, 24.831], [3.698, 0.964, 20.756], [8.719, 2.227, 23.356], [3.469, 10.063, 24.454], [10.321, 0.918, 20.731], [1.718, 8.916, 24.885], [8.961, 9.873, 20.66], [2.346, 9.487, 16.353], [6.97, 11.313, 22.87], [3.467, 8.589, 23.069], [2.308, 6.77, 16.416], [0.781, 9.794, 19.71], [1.255, 4.418, 17.582], [5.442, 6.112, 17.451], [-0.032, 3.347, 23.063], [1.631, 10.602, 17.968], [8.654, 7.22, 21.146], [6.969, 8.589, 23.067], [8.715, 6.105, 24.828], [1.716, 6.187, 18.304], [0.342, 1.738, 18.931], [5.125, 4.278, 17.952], [5.218, 3.663, 24.88], [3.464, 6.062, 22.874], [1.898, 3.033, 18.913], [5.16, 10.048, 21.006], [6.966, 6.063, 22.872], [3.467, 3.34, 23.067], [5.216, 6.104, 24.83], [3.467, 4.811, 24.458], [8.72, 3.664, 24.884], [1.715, 2.228, 23.352], [3.773, 2.523, 19.479], [5.218, 8.914, 24.881], [6.968, 4.811, 24.456], [1.718, 6.106, 24.837], [7.202, 2.098, 14.782], [3.235, 1.039, 13.096], [8.766, 3.247, 17.195], [5.29, 1.06, 16.688], [8.404, 8.538, 17.246], [3.408, 8.109, 15.62], [2.206, 4.192, 14.912], [0.12, 7.181, 18.835], [4.75, 8.162, 16.982], [6.862, 1.794, 19.143], [7.136, 5.987, 16.375], [5.388, 2.039, 21.279], [0.019, 10.72, 16.51], [3.584, 6.896, 18.945], [0.284, 6.653, 12.084], [0.354, 10.358, 14.716], [6.482, 5.632, 14.52], [1.764, 1.132, 14.327]]}, "run_times": ["melt and quench of 2 cells with the learned potential PET-MAD, 64 runs (162 atoms): 2,031 to 5,428 s each on 4 vCPUs (AMD EPYC, Intel Xeon).", "r²SCAN relaxation, 127 runs (162 atoms): 138 to 1,164 s each on 16 vCPUs (AMD EPYC, Intel Xeon).", "HSE06 single point, 4 runs (162 atoms): 661 to 1,314 s each on 16 vCPUs (AMD EPYC, Intel Xeon)."]}